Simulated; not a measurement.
{"formula": "TiTaNbW", "space_group": "F-43m", "property": "plasma frequency and Fermi velocity", "method": {"name": "r²SCAN", "program": "The DFT code and BoltzTraP2 26.3.1", "known_error": "In our tests on 28 metals, its plasma frequencies missed the measured ones by 13% in the median and were mostly too high, most of all in the magnets Fe and FeSn, at 1.7 and 2.6 times the measured."}, "notes": ["BoltzTraP2 interpolated the bands from 1248 irreducible k-points. The sums over the Fermi surface are at 300 K, without spin–orbit coupling. The plasma frequency is Drude's, unscreened. All electrons are taken to have one mean free path λ, which isn't calculated. Correlations that make electrons heavier are left out.", "These are the figures of the magnetic order that is given, and can change much with that order.", "The remaining notes are on the crystal's structure and ground state.", "r²SCAN can give a metal moments that are too large, or that the real one lacks, and can choose the wrong order."], "caution": "The crystal's structure or ground state is in some doubt; see the notes after the results.", "values": {"plasma_frequency_eV": 5.29, "rms_fermi_velocity_1e5_m_per_s": 4.11, "resistivity_times_mean_free_path_1e-16_ohm_m2": 7.97}, "structure": {"cell": {"a": 6.494}, "sites": [["Ti", "4a", 0, 0, 0], ["Ta", "4c", 0.25, 0.25, 0.25], ["Nb", "4d", 0.75, 0.75, 0.75], ["W", "4b", 0.5, 0.5, 0.5]], "relaxed_in": "r²SCAN", "starting_structure": "a calculated one from the Alexandria database"}, "ground_state": {"method": "r²SCAN", "program": "dft", "energy_above_hull_meV_per_atom": 51, "magnetic_order": "antiferromagnetic"}, "notes_on_the_results": {"notes": ["On their own k-mesh, these sums have 1.08 states per eV and atom at the Fermi level.", "The remaining notes are on the crystal's structure and ground state.", "In its magnetic order, a distortion strains the crystal by up to 0.9%, which is averaged out in the structure that is given."]}, "run_times": {"this_property": ["r²SCAN single point with band energies, 8 runs (8 atoms, 1,728 k-points, spin-polarised): from 25 s (bands at 58 k-points) to 46 s (bands at 320 k-points) on 16 vCPUs (AMD EPYC), summing to 4.7 min.", "BoltzTraP2, band interpolation and Boltzmann transport, 4 runs (8 atoms, 18 bands): from 9 s (58 irreducible k-points) to 24 s (1,248 irreducible k-points) on 4 vCPUs (AMD EPYC), summing to 55 s.", "Together these used 79 vCPU-minutes."]}}